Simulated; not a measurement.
{"formula": "BaY2O4", "space_group": "Cmcm", "property": "lattice thermal conductivity", "of": {"temperature_K": 600}, "method": {"name": "the phonons' Boltzmann equation with three-phonon, four-phonon and isotope scattering, and wave-like tunnelling between branches, on forces from r²SCAN", "program": "The DFT code, phono3py 4.13 and FourPhonon 1.3, with our own scripts for the force constants", "known_error": "In our test of r²SCAN near 300 K on 7 crystals with such strongly damped phonons, it was typically a factor of 1.4 from the measured value, and mostly too low."}, "notes": ["The crystal is taken as perfectly ordered, and any mixing of its elements on one kind of site, as in a solid solution, would usually lower the conductivity, and greatly if their masses differ widely.", "The conductivity is a mean over directions, for the perfect lattice as it is at 0 K, whether or not that survives to this temperature.", "The force constants were fitted to the forces in 100 randomly displaced supercells, with Born charges found by perturbation theory with r²SCAN.", "The strongest bonds set the cubic forces' share, which says little of a loosely held atom.", "The carriers' medians are weighted by the heat that each mode carries, and that of the free path needn't be the product of the other two. These medians follow whichever modes still carry the heat, so more scattering can raise them.", "Branches are counted from the lowest at each wavevector.", "The phonons' mesh has 650 wavevectors, and a listed mode's share of the heat is that of all its equivalent wavevectors together. The modes nearest Γ also stand for the longer waves that the mesh misses, so their shares, and those of the lowest frequencies, depend on the mesh.", "Tunnelling between branches is in the conductivity, and is left out of the shares of the heat and of the medians.", "Wavevectors q are in the reciprocal axes of the conventional cell.", "The remaining notes are on the crystal's structure and ground state.", "The gap in r²SCAN is typically 20 to 30% too narrow, by our tests."], "caution": "Some of these results are doubtful; see the notes after them.", "structure": {"cell": {"a": 3.429, "b": 11.31, "c": 11.411}, "sites": [["Ba", "4c", 0, 0.1124, 0.25], ["Y", "8f", 0, 0.3656, 0.0708], ["O", "4a", 0, 0, 0], ["O", "4c", 0, 0.44, 0.25], ["O", "8f", 0, 0.261, 0.6022]], "relaxed_in": "r²SCAN", "starting_structure": "a calculated one from the Alexandria database"}, "values": {"conductivity_W_per_m_K": 3.5, "conductivity_by_axis_W_per_m_K": {"a": 4.6, "b": 2.8, "c": 3.1}, "isotopically_pure_conductivity_W_per_m_K": 3.5, "conductivity_in_100_nm_grains_W_per_m_K": 2.8, "conductivity_by_axis_within_one_100_nm_grain_W_per_m_K": {"a": 4.1, "b": 2.0, "c": 2.2}, "frequency_below_which_heat_is_carried_in_100_nm_grains_cm-1": {"50%": 81, "90%": 226}, "percent_of_heat_by_the_lowest_three_branches_in_100_nm_grains": 41, "lattice_thermal_diffusivity_mm2_per_s": 1.4, "isochoric_heat_capacity_MJ_per_m3_K": 2.51, "heat_carriers": {"median_free_path_nm": 14, "median_speed_km_per_s": 3.0, "median_lifetime_ps": 4.7, "percent_of_heat_capacity_that_carries_half_the_heat": 1.0}, "frequency_below_which_heat_is_carried_cm-1": {"50%": 66, "90%": 188}, "percent_of_heat_by_frequency_cm-1": {"0 to 50": 34, "50 to 100": 35, "100 to 150": 15, "150 to 200": 7, "200 to 250": 3, "250 to 300": 1, "over 300": 5}, "percent_of_heat_by_branch": {"1": 15, "2": 19, "3": 19, "4": 6, "5": 8, "6": 4, "7 to 42": 30}, "modes_that_carry_the_most_heat": [{"branch": 3, "at": "q = (0, 0, 1/5)", "equivalent_wavevectors": 2, "frequency_cm-1": 33, "speed_km_per_s": 5.7, "lifetime_ps": 35, "percent_of_heat": 3.5}, {"branch": 3, "at": "q = (0, 1/5, 0)", "equivalent_wavevectors": 2, "frequency_cm-1": 35, "speed_km_per_s": 5.8, "lifetime_ps": 28, "percent_of_heat": 3.0}, {"branch": 3, "at": "q = (0, 1/5, 1/5)", "equivalent_wavevectors": 4, "frequency_cm-1": 51, "speed_km_per_s": 6.0, "lifetime_ps": 14, "percent_of_heat": 2.7}, {"branch": 1, "at": "q = (0, 1/5, 1/5)", "equivalent_wavevectors": 4, "frequency_cm-1": 23, "speed_km_per_s": 2.7, "lifetime_ps": 50, "percent_of_heat": 2.0}, {"branch": 3, "at": "q = (1/13, 0, 1/5)", "equivalent_wavevectors": 4, "frequency_cm-1": 54, "speed_km_per_s": 5.6, "lifetime_ps": 9.8, "percent_of_heat": 2.0}, {"branch": 2, "at": "q = (1/13, 1/5, 1/5)", "equivalent_wavevectors": 8, "frequency_cm-1": 42, "speed_km_per_s": 3.6, "lifetime_ps": 13, "percent_of_heat": 1.9}, {"branch": 2, "at": "q = (0, 1/5, 0)", "equivalent_wavevectors": 2, "frequency_cm-1": 21, "speed_km_per_s": 3.6, "lifetime_ps": 47, "percent_of_heat": 1.9}, {"branch": 2, "at": "q = (0, 0, 1/5)", "equivalent_wavevectors": 2, "frequency_cm-1": 20, "speed_km_per_s": 3.5, "lifetime_ps": 50, "percent_of_heat": 1.8}], "heat_capacity_weighted_anharmonic_linewidth_percent_of_frequency": 4.9, "cubic_forces_at_classical_thermal_displacements_percent_of_harmonic": 22, "four_phonon_percent_of_heat_carrying_phonons_scattering": 11, "tunnelling_percent_of_conductivity": 13}, "ground_state": {"method": "r²SCAN", "program": "dft", "energy_above_hull_meV_per_atom": 44, "magnetic_order": "none"}, "notes_on_the_results": {"notes": ["The conductivity would be 11% higher without four-phonon scattering, and 1% lower in the relaxation-time approximation.", "Our own correction for the longest sound waves, which phono3py's mesh samples poorly, gives 10% of the conductivity.", "The grains' walls are taken to scatter every phonon. The conductivity in grains includes 0.46 W/(m K) of tunnelling, which was calculated again with the walls' scattering added to the modes' widths. The values by axis within one grain include tunnelling.", "Tunnelling isn't calculated again for the mean values without four-phonon scattering and with one isotope of each element, but is held at 0.46 W/(m K).", "By the fitted force constants, the lowest optical mode at Γ is 59 cm⁻¹, moving the atoms mostly along a, with 87% of its kinetic energy on Y and 13% on O; and the lowest mode of the waves that double the cell, at q = (0, 0, 1/2), is 37 cm⁻¹, moving the atoms mostly along a, with 53% of its kinetic energy on Y, 32% on Ba and 15% on O. Under 40 cm⁻¹ the fit can be off by tens of cm⁻¹, and can hide a weak instability. A mode can be low because its atoms are heavy, so these shares needn't show which atom is held most loosely.", "At 600 K its phonons are strongly damped. Heat then also shifts their frequencies, which is left out, and can change the value by a third or more.", "A separate calculation of its harmonic spectrum, by frozen waves, found no imaginary mode at its own wavevectors.", "The remaining notes are on the crystal's structure and ground state.", "The crystal lies 44 meV per atom above another structure of this formula, one from the Materials Project in space group Pnma."]}, "run_times": {"this_property": ["Drawing of randomly displaced supercells: 2 s on 4 vCPUs (AMD EPYC).", "r²SCAN single point, 50 runs: from 7 s (42 atoms, 4 k-points) to 21 s (56 atoms, 4 k-points) on 4 vCPUs (AMD EPYC), summing to 12 min.", "r²SCAN single point, 54 runs: from 6 s (70 atoms, 4 k-points) to 23 s (70 atoms, 12 k-points) on 16 vCPUs, summing to 9.0 min.", "r²SCAN DFPT permittivity and Born charges with their ground state (14 atoms, 48 k-points, further k-points of its own for the field's response): 13 s on 16 vCPUs (AMD EPYC).", "phono3py and FourPhonon, phonon Boltzmann transport with three-phonon scattering and randomly sampled four-phonon processes, after a fit of force constants to given forces (14 atoms, 650 three-phonon q-points): 4.7 min on 16 vCPUs (AMD EPYC).", "Together these used 4.5 vCPU-hours."]}}